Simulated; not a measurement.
{"formula": "C10H11NO2", "space_group": "P2_1", "property": "Bader charges", "method": {"name": "r²SCAN+rVV10, with Bader's analysis of the density", "program": "our DFT code", "known_error": "In our tests on over 100 crystals, our DFT code's and VASP's mean charges of an element differed by 0.01 e in the median, and by about 0.3 e at most, in perchlorates, where our DFT code's match a calculation with all the electrons."}, "notes": ["Sites are numbered by element in the order of the structure's list, and are given only where an element's atoms differ by 0.05 e or more.", "A Bader charge is not an oxidation state: in a salt it's usually smaller, and in an alloy it also counts how the atoms share the space.", "Our own script averages the atoms' charges, and gives any maximum of the density on a bond between two like atoms of a non-metal or metalloid to those atoms.", "The remaining notes are on the crystal's structure and ground state.", "In a crystal of molecules, the gap in r²SCAN+rVV10 was typically 35 to 45% narrower than by G₀W₀ in our tests."], "values": {"mean_charges_e": {"C": 0.3, "H": 0.06, "O": -1.17, "N": -1.32}, "charges_of_unlike_sites_e": {"C1": 0.07, "C2": 0.95, "C3": 0.01, "C4": 0.43, "C5": 0.01, "C6": 0.97, "C7": 0.03, "C8": 0.49, "C9": 0.03, "C10": -0.03, "H1": 0.04, "H2": 0.14, "H3": 0.14, "H4": 0.04, "H5": 0.08, "H6": 0.03, "H7": 0.05, "H8": 0.07, "H9": 0.06, "H10": 0.03, "H11": 0.02, "O1": -1.23, "O2": -1.11}, "mean_basin_volumes_Å3": {"C": 8.4, "H": 6.2, "O": 15.5, "N": 22.8}}, "structure": {"cell": {"a": 8.286, "b": 5.482, "c": 9.58, "beta": 108.26}, "sites": [["C", "2a", 0.0481, 0.0066, 0.2956], ["C", "2a", 0.0609, 0.7622, 0.3553], ["C", "2a", 0.1538, 0.8554, 0.0854], ["C", "2a", 0.1686, 0.0474, 0.2059], ["C", "2a", 0.3183, 0.7197, 0.1448], ["C", "2a", 0.3756, 0.509, 0.0864], ["C", "2a", 0.3776, 0, 0.6735], ["C", "2a", 0.4179, 0.8367, 0.266], ["C", "2a", 0.406, 0.2706, 0.6487], ["C", "2a", 0.4434, 0.9304, 0.8361], ["H", "2a", 0.0416, 0.7414, 0.0704], ["H", "2a", 0.0818, 0.5322, 0.7787], ["H", "2a", 0.0712, 0.1396, 0.3844], ["H", "2a", 0.1433, 0.9408, -0.0205], ["H", "2a", 0.1528, 0.2338, 0.1649], ["H", "2a", 0.2424, 0.9576, 0.6296], ["H", "2a", 0.3195, 0.3848, 0.687], ["H", "2a", 0.3667, 0.0227, 0.8953], ["H", "2a", 0.3807, 0.3126, 0.5325], ["H", "2a", 0.4335, 0.7344, 0.8519], ["H", "2a", 0.443, 0.8907, 0.6123], ["O", "2a", 0.2853, 0.4009, 0.9756], ["O", "2a", 0.3448, 0.0313, 0.3054], ["N", "2a", 0.0727, 0.5664, 0.4019]], "relaxed_in": "r²SCAN+rVV10", "starting_structure": "a measured one from the Crystallography Open Database"}, "ground_state": {"method": "r²SCAN+rVV10", "program": "our DFT code", "energy_above_hull_meV_per_atom": 206, "magnetic_order": "none"}, "notes_on_the_results": {"notes": ["The remaining notes are on the crystal's structure and ground state.", "Its volume ends 9% smaller than in the measured structure from which it began. The calculation leaves out thermal and zero-point expansion."]}, "run_times": {"this_property": ["Our DFT code, r²SCAN+rVV10 single point with Bader charges (48 atoms, 96 k-points): 33 s on 16 vCPUs (AMD EPYC)."]}}